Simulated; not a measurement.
{"formula": "(O2)SnF5", "space_group": "C2", "property": "piezoelectric response", "method": {"name": "r²SCAN+rVV10, from the Berry phases and stresses of strained cells, the Born charges and the vibrations at Γ, at 0 K, with those charges from Berry phases, and with the electronic permittivity in HSE06, in its magnetic order", "program": "dft", "known_error": "In our tests of r²SCAN on three crystals like wurtzite, d₃₃ was 2 to 20% from the measured one, and a soft crystal's coefficients, or those whose electrons' and atoms' parts largely cancel, can be much further off; none of those tests was on a magnet."}, "notes": ["Perturbation theory here doesn't take r²SCAN with spin, so the electronic permittivity, on which k² and g rest in part, is HSE06's. In our tests HSE06's electronic permittivity was 5% below the measured one in MnO, and 7 to 25% below PBEsol+U's in four oxides.", "The coefficients are the independent ones of one domain, in Voigt's notation, with x along a and y in the plane of a and b. e is for a held strain, and d for a free crystal. Both change sign in the inverted crystal.", "The values leave out spin–orbit coupling.", "The remaining notes are on the crystal's structure and ground state.", "Where the moments lie on non-metals, the gap in r²SCAN+rVV10 can be far narrower than a hybrid functional's.", "r²SCAN+rVV10 can choose the wrong magnetic order, or give one to a crystal that really has none."], "caution": "Some of these results are doubtful; see the notes after them.", "structure": {"cell": {"a": 9.008, "b": 4.094, "c": 6.628, "beta": 117.82}, "sites": [["Sn", "2a", 0, 0, 0], ["O", "2b", 0, 0.5297, 0.5], ["O", "2b", 0, 0.8076, 0.5], ["F", "2a", 0, 0.4984, 0], ["F", "4c", 0.1397, -0.0063, 0.843], ["F", "4c", 0.1917, 0.9956, 0.2969]], "relaxed_in": "r²SCAN+rVV10", "starting_structure": "a calculated one from the Alexandria database"}, "values": {"largest_longitudinal_e_C_per_m2": 0.26, "largest_longitudinal_d_pC_per_N": null, "largest_shear_d_pC_per_N": null, "size_of_hydrostatic_d_pC_per_N": 5.3, "largest_longitudinal_g_mV_m_per_N": null, "largest_thickness_coupling_k2_percent": null, "largest_shear_thickness_coupling_k2_percent": null, "largest_clamped_film_e31f_C_per_m2": 0.75, "largest_harvesting_figure_GPa": null, "e_C_per_m2": {"e14": -0.27, "e16": 0.01, "e21": 0.05, "e22": 0.26, "e23": 0.14, "e25": -0.05, "e34": -0.14, "e36": -0.11}, "d_pC_per_N": null, "elastic_constants_GPa": {"C11": 34.0, "C12": 5.4, "C13": 17.0, "C22": 174, "C23": 6.5, "C33": 40.5, "C44": 4.7, "C55": 14.0, "C66": 10.8, "C15": 6.0, "C25": -1.9, "C35": 5.9, "C46": -0.1}}, "ground_state": {"method": "r²SCAN+rVV10", "program": "dft", "energy_above_hull_meV_per_atom": 0, "magnetic_order": "ferromagnetic", "kind_of_order_is_decided_in_this_method": false}, "notes_on_the_results": {"notes": ["Strain coefficients, for a free crystal, as calculated but too unsure to count: d₁₄ = −56.2, d₁₆ = 0.5, d₂₁ = 0.1, d₂₂ = 1.3, d₂₃ = 4.0, d₂₅ = −5.1, d₃₄ = −29.2 and d₃₆ = −10.5 pC/N.", "The longitudinal e is largest in size along (x, y, z) = (−0.25, 0.95, 0.20), at +0.26 C/m². Of that, +0.11 comes from the electrons with the atoms held, and +0.15 from the atoms' shifts, to which the vibration at 168 cm⁻¹ (83% F and 11% Sn, by kinetic energy) gives +0.24.", "The coupling k² of a plate's longitudinal thickness vibration is too unsure to count as a result, since a strain or a vibration is so soft that a small error in its stiffness would change it by more than a quarter. A shear thickness vibration's k² is too unsure to count as a result, since a small error in the forces would change it by more than a quarter.", "In a film that its substrate holds in the plane, the transverse coefficient e₃₁,f, which is the charge on its faces for a stretch in the plane, is up to 0.75 C/m² in size, with the film's normal along (x, y, z) = (0.50, 0.19, 0.84). With that normal, e₃₁,f is +0.75 C/m² for a stretch along (x, y, z) = (0.03, 0.97, −0.24), against +0.03 for one across that. Of the +0.75, +0.45 comes from the electrons with the atoms held, and +0.30 from the atoms' shifts, to which the vibration at 71 cm⁻¹ (86% O and 11% F, by kinetic energy) gives +0.49. Its square over the permittivity is too unsure to count as a result, since a small error in the forces would change that by more than a quarter.", "The strain coefficients d are too unsure to count one by one, since together they would change by more than a quarter with C₁₁, C₂₂, … C₆₆ each 1 GPa stiffer and the vibrations stiffer by their likely error. Most of that change comes from the vibrations, the lowest of which is at 71 cm⁻¹. So stiffened, the largest longitudinal d would be 12.0 pC/N, a plate's largest voltage coefficient g would be 137 mV m/N and the largest shear coefficient would be 32.6 pC/N. The hydrostatic coefficient, which is the polarisation that an equal pressure on all sides gives, is less sensitive, and is 5.3 pC/N in size. The least principal strain coefficient for a field along the polar axis is too unsure to count as a result, since a small error in the forces would change it by more than a quarter.", "Those oversensitive figures came out as follows: the longitudinal k² 0.8%, the shear k² 10.1%, e₃₁,f²/ε 5.7 GPa, the largest longitudinal d 19.2 pC/N, a plate's largest g 202.8 mV m/N, the largest shear coefficient 59.4 pC/N and the least principal strain coefficient −1.2 pC/N.", "A comparison in PBEsol, without dispersion forces, on the crystal relaxed again, gave no result. A small error in the forces would change the coefficients e by more than a quarter, mostly through the vibration at 64 cm⁻¹. That vibration's kinetic energy is 82% O and 17% F. That relaxation, and any run in PBEsol with phonons or Berry phases, count in this record's times, but not in its values.", "The remaining notes are on the crystal's structure and ground state.", "The magnetic order is undecided, since the lowest states are too close to rank with confidence."]}, "run_times": {"this_property": ["r²SCAN+rVV10 finite-difference Γ-point phonons with their ground state, 2 runs (8 atoms, spin-polarised): 2.4 min (240 k-points) and 5.8 min (800 k-points) on 16 vCPUs (AMD EPYC).", "r²SCAN+rVV10 single point with Berry-phase polarisation, 34 runs (8 atoms, spin-polarised): from 9 s (8×8×8 k-mesh) to 36 s (9×9×9 k-mesh) on 16 vCPUs, summing to 12 min.", "HSE06 single point (8 atoms, 72 k-points, spin-polarised): 18 s on 16 vCPUs (AMD EPYC).", "HSE06 DFPT permittivity and Born charges with their ground state (8 atoms, 72 k-points, further k-points of its own for the field's response, spin-polarised): 2.2 min on 16 vCPUs (AMD EPYC).", "PBEsol single point (8 atoms, 100 k-points, spin-polarised): 7 s on 4 vCPUs (AMD EPYC).", "PBEsol relaxation, 3 runs (8 atoms, spin-polarised): from 6 s (160 k-points, 2 steps) to 15 s (192 k-points, 11 steps) on 16 vCPUs (AMD EPYC), summing to 32 s.", "PBEsol single point with band energies (8 atoms, 300 k-points, bands at 285 k-points, spin-polarised): 13 s on 16 vCPUs (AMD EPYC).", "PBEsol single point with band energies (8 atoms, 300 k-points, bands at 34 k-points, spin-polarised): 16 s on 4 vCPUs (AMD EPYC).", "PBEsol DFPT Γ-point phonons, permittivity and Born charges with their ground state (8 atoms, 300 k-points, further k-points of its own for the field's response, spin-polarised): 78 s on 16 vCPUs (Intel Xeon).", "PBEsol single point with Berry-phase polarisation, 9 runs (8 atoms, 11×11×11 k-mesh, spin-polarised): 15 to 60 s each on 16 vCPUs, summing to 3.7 min.", "Together these used 7.6 vCPU-hours."]}}